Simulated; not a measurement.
{"title": "Later ligand exchange, on hydroxylated α-Al₂O₃(0001), with 15.3 bridging OH per nm²: first AlCl₃ monomer binds at O–H and loses Cl as HCl; then the grafted group loses Cl as HCl to another O–H; and in this step the grafted group loses Cl as HCl to another O–H", "sort": "later ligand exchange", "process": "Steps of this sort occur in a precursor's half-cycle of atomic layer deposition. These molecules and this surface are one of many combinations that were calculated for comparison, and need not be a working process.", "equation": "O–H* + (O)₂AlCl* → (O)₃Al* + HCl", "notation": "A star marks what is bound to the surface. The atoms before a grafted atom count the surface's hydrogens that its ligands have taken, and it may be bonded to more.", "surface": "hydroxylated α-Al₂O₃(0001), with 15.3 bridging OH per nm², carrying the product of O–H* + AlCl₃ → O–AlCl₂* + HCl, and then of O–H* + O–AlCl₂* → (O)₂AlCl* + HCl. Its Al atom is bonded to two O and one OH of the face's own", "molecules": ["AlCl₃, aluminium trichloride", "HCl, hydrogen chloride"], "series": [{"series": "on several surfaces: first AlCl₃ monomer binds at X–H and loses Cl as HCl; then the grafted group loses Cl as HCl to another X–H; and in this step the grafted group loses Cl as HCl to another X–H", "what_changes": "the surface", "here": "hydroxylated α-Al₂O₃(0001), with 15.3 bridging OH per nm²"}, {"series": "on hydroxylated α-Al₂O₃(0001), with 15.3 bridging OH per nm²: first MCl₃ binds at O–H and loses Cl as HCl; then the grafted group loses Cl as HCl to another O–H; and in this step the grafted group loses Cl as HCl to another O–H", "what_changes": "the central atom M", "here": "Al"}, {"series": "on hydroxylated α-Al₂O₃(0001), with 15.3 bridging OH per nm²: first AlL₃ binds at O–H and loses L as HL; then the grafted group loses L as HL to another O–H; and in this step the grafted group loses L as HL to another O–H", "what_changes": "the ligand L", "here": "Cl"}, {"series": "on hydroxylated α-Al₂O₃(0001), with 15.3 bridging OH per nm²: AlCl₃ monomer loses one Cl after another, the first as it arrives from the gas", "what_changes": "the number of ligands already lost", "here": 2}], "method": {"slab": "The slab was cut from the bulk crystal, with 4 Al–O₃–Al layers, of which the lowest is held. Each outer Al was replaced by three H. Its back is bare and relaxed. The cell has r²SCAN+rVV10's own lattice constants. For this record DFT relaxed all but the 35 held atoms of the slab's 154 (Al₅₀H₁₉O₈₄Cl), in a periodic cell of 12.58 by 12.58 Å at 120° (1.37 nm²) that is 22.5 Å high.", "dft": "Plane-wave PAW DFT in our DFT code, with a cutoff of 540 eV (around which the plane waves fade out), the Γ point alone, Gaussian smearing of 0.01 eV and a dipole correction. Each gas is one molecule in a box, at the same cutoff. Structures were converged on r²SCAN+rVV10's own forces, to 0.03 eV/Å unless a doubt says otherwise, by our optimiser, in which a learned potential only chooses the next point. Each energy is then a single point with a search for lower electronic states, magnetic ones included. The values in HSE06-D3(BJ), rev-vdW-DF2, RPBE and ωB97M-V are such single points on r²SCAN+rVV10's structures, and not those methods' own minima or saddles. RPBE has no dispersion term, so can put a state that dispersion binds, as it does a large adsorbed molecule, far too high.", "search": "Paths were searched with the potential PET-MAD (PET-MAD-S 1.6, learned from r²SCAN without spin), with D3(BJ) added. From 9 choices of reacting atoms it relaxed 193 poses with the bonds half made, tried to climb from 19 of them to saddles, and drove the bonds from 20 other starts, and found 23 paths, repeats included. The choices were of these sorts: at an OH bonded to three Al, with that group's own hydrogen; at an OH bonded to two Al, with that group's own hydrogen; at an OH bonded to three Al, with the proton of a neighbour, an OH bonded to two Al; at an OH bonded to two Al, with the proton of a neighbour, an OH bonded to two Al. A second learned potential made 133 further searches for saddles. 4 of the lowest paths were then tried in DFT. The record gives one that runs downhill from the gas if there is one, and otherwise the lowest, preferring those without side reactions. Each saddle has a negative curvature in DFT, and was followed down on both sides. A lower path, or another reaction altogether, may exist.", "zero_point_terms": "They are harmonic, from the vibrations of 8 atoms at and around the reacting bonds, with all the others held. Each is for r²SCAN+rVV10's own states, and needn't suit a method whose value is between others.", "warnings": "The optimiser's points go through the program's interface for dynamics, which can warn of a trajectory's energy whenever the search jumps to an unrelated structure. A real change of electronic state at a given structure shows against its single point, and is then listed as a doubt."}, "known_errors": ["This sort of step missed our check against measurements. Against 4 measured apparent activation energies, of silanes with silica's OH and of water with Al–CH₃, with zero-point terms added, r²SCAN+rVV10 was off by 0.27 eV on average (31% of their mean size), and too low in 2. On the same structures the error was 0.26 eV (30%) in HSE06-D3(BJ), 0.28 eV (33%) in rev-vdW-DF2, 0.48 eV (56%) in RPBE. Of 5 differences over 0.3 eV between those cases, r²SCAN+rVV10 had the right sign in 3, and was off by 0.45 eV (55%) on average. One reference was measured in supercritical CO₂, and one is our slope through two measured rates. No barrier of a metal precursor, or on a nitride, was checked. As a rough test of energies, one molecule's ligand exchanges in r²SCAN+rVV10 released this share of a whole cycle's measured heat, which includes the film's condensation: 72% for Al₂O₃.", "In 97 random steps of this kind, searched with one potential, a second search with twice the tries found a path more than 0.1 eV lower, or one with no barrier, in 16, where barriers averaged 0.9 eV. Three slower ones hadn't ended, and neither search can find a mechanism that wasn't among its routes.", "On our structures, mostly of non-metals, VASP's single points repeated 133 of r²SCAN+rVV10's barriers to 0.008 eV on average (1% of their mean size), and 159 reaction energies to 0.012 eV (1%). A finer k-mesh moved such values by under 0.01 eV on average (under 1%), and by 0.17 eV at most.", "Energies are electronic ones, extrapolated to no smearing, with no zero-point, thermal or entropy terms and no spin–orbit coupling. They hold for this slab and coverage, and the slab's size wasn't varied for this case."], "reacting_bonds": {"site_and_mechanism": "at an OH bonded to three Al, with that group's own hydrogen", "bonds_to_form": ["H137–Cl154"], "bonds_to_break": ["O116–H137"], "bonds_free_to_break_or_stay": ["Al153–Cl154"]}, "outcome": "One saddle was found on the path. After that the atoms had to be dragged into the product's bonding, and fell out of it when they were let go, so the path's end is no minimum. The path's end lies 0.42 eV above the saddle, so the whole step needs more than its barrier. The path's largest rise is from the surface before the step to the products apart.", "values": [{"quantity": "barrier, for a part of the step", "definition": "The energy of the saddle less that of the surface before the step.", "eV": {"r²SCAN+rVV10": 1.49, "HSE06-D3(BJ)": 1.4, "rev-vdW-DF2": 1.41, "RPBE": 1.5, "ωB97M-V": 1.54}, "agreement": "The slab's 4 methods with dispersion span 0.14 eV, or 9% of r²SCAN+rVV10's value.", "zero_point_term_to_add_eV": {"r²SCAN+rVV10": -0.08}}, {"quantity": "largest rise", "definition": "Each method's own largest rise from one state to a later one, between the reactants and the products, among the states that it calculated. In r²SCAN+rVV10 it's from the surface before the step to the products apart.", "eV": {"r²SCAN+rVV10": 2.16, "HSE06-D3(BJ)": 2.08, "rev-vdW-DF2": 2.0, "RPBE": 1.66, "ωB97M-V": 2.11}, "agreement": "The slab's 4 methods with dispersion span 0.16 eV, or 7% of r²SCAN+rVV10's value.", "zero_point_term_to_add_eV": {"r²SCAN+rVV10": -0.16}}, {"quantity": "reaction energy", "definition": "The energy of the products apart less that of the surface before the step. It's negative where the step releases energy. The surface after was relaxed from this path's end, and may not be in its lowest form.", "eV": {"r²SCAN+rVV10": 2.16, "HSE06-D3(BJ)": 2.08, "rev-vdW-DF2": 2.0, "RPBE": 1.66, "ωB97M-V": 2.11}, "agreement": "The slab's 4 methods with dispersion agree on the sign, and span 0.16 eV, or 7% of r²SCAN+rVV10's value. RPBE, without dispersion, has the same sign as r²SCAN+rVV10.", "zero_point_term_to_add_eV": {"r²SCAN+rVV10": -0.16}}], "notes": ["Where two minima follow each other on the path, the saddle between them wasn't located. They can differ in conformation or in bonding.", "A separate search over sites and conformers found no product of this equation alone that lies more than 0.05 eV below this path's.", "No rate is given, since the barrier or the vibrations that were calculated don't support one."], "states": {"about": "All of these are r²SCAN+rVV10's, unless a key names another method. An atom's number is its place in the cell, and a bonded neighbour is any atom within about 1.3 times the sum of the covalent radii, which at a saddle can be a mere contact. Energies count from the surface before the step, with any arriving gas far away. An imaginary wavenumber is from DFT's curvature along a direction that the optimiser's model gave, so its size is a lower limit. Stiff vibrations are the harmonic ones above 1300 cm⁻¹, of the atoms around the reacting bonds alone. A slab's gap and edges are those of the whole thin slab at its k-points, surface states and underside included, so they aren't the material's own. Where a molecule has no bound empty level, its LUMO is a state of its box. The dipole is the whole cell's, and is positive where its positive end is on top.", "in_order": [{"state": "the surface before the step", "is": "a minimum", "energy_eV": 0.0, "lengths_Å": {"H137–Cl154": 3.06, "O116–H137": 0.97, "Al153–Cl154": 2.14}, "stiff_vibrations_per_cm": [3680], "bonded_neighbours_Å": {"O116": "H137 0.97, Al153 1.84, Al112 1.89, Al102 2.14", "H137": "O116 0.97", "Al153": "O124 1.72, O128 1.73, O116 1.84, Cl154 2.14", "Cl154": "Al153 2.14"}, "bader_charges_e": {"O116": -1.52, "H137": 0.63, "Al153": 2.56, "Cl154": -0.86}, "gap_eV": {"r²SCAN+rVV10": 5.34, "HSE06-D3(BJ)": 6.13}, "band_edges_from_the_vacuum_eV": {"r²SCAN+rVV10": {"highest_filled": -6.46, "lowest_empty": -1.12}, "HSE06-D3(BJ)": {"highest_filled": -7.25, "lowest_empty": -1.12}}, "dipole_e_Å": 0.14}, {"state": "the path's start", "is": "a minimum", "energy_eV": 0.03, "lengths_Å": {"H137–Cl154": 2.94, "O116–H137": 0.97, "Al153–Cl154": 2.15}}, {"state": "the saddle", "is": "a saddle", "energy_eV": 1.49, "lengths_Å": {"H137–Cl154": 1.73, "O116–H137": 1.07, "Al153–Cl154": 3.19}, "angles_deg": {"O116–H137–Cl154": 155, "Al153–Cl154–H137": 43}, "imaginary_wavenumber_per_cm": 164, "stiff_vibrations_per_cm": [2021], "bonded_neighbours_Å": {"O116": "H137 1.07, Al153 1.76, Al112 1.85, Al102 2.01", "H137": "O116 1.07", "Al153": "O124 1.69, O128 1.70, O116 1.76, Al74 2.91", "Cl154": "none"}, "bader_charges_e": {"O116": -1.6, "H137": 0.6, "Al153": 2.56, "Cl154": -0.76}, "gap_eV": {"r²SCAN+rVV10": 4.83, "HSE06-D3(BJ)": 5.46}, "dipole_e_Å": -0.3, "other_bonds_since_the_reactants": "Al74–Al153 formed"}, {"state": "intermediate 1", "is": "a minimum", "energy_eV": 1.35, "lengths_Å": {"H137–Cl154": 1.69, "O116–H137": 1.1, "Al153–Cl154": 3.79}, "other_bonds_since_the_reactants": "O81–Al153, O88–Al153 and O95–Al153 formed"}, {"state": "the path's end", "is": "no minimum, but the point to which the atoms were dragged", "energy_eV": 1.91, "lengths_Å": {"H137–Cl154": 1.29, "O116–H137": 2.77, "Al153–Cl154": 4.77}, "other_bonds_since_the_reactants": "O81–Al153, O88–Al153 and O95–Al153 formed"}, {"state": "the surface after the step", "is": "a minimum", "bonded_neighbours_Å": {"O116": "Al153 1.73, Al112 1.79, Al102 1.88", "Al153": "O124 1.73, O116 1.73, O128 1.74, O95 2.28, O81 2.28, O88 2.28"}, "bader_charges_e": {"O116": -1.71, "Al153": 2.57}, "gap_eV": {"r²SCAN+rVV10": 5.36, "HSE06-D3(BJ)": 6.11}, "band_edges_from_the_vacuum_eV": {"r²SCAN+rVV10": {"highest_filled": -6.06, "lowest_empty": -0.7}, "HSE06-D3(BJ)": {"highest_filled": -6.82, "lowest_empty": -0.72}}, "dipole_e_Å": 0.44, "other_bonds_since_the_reactants": "O81–Al153, O88–Al153 and O95–Al153 formed"}, {"state": "the leaving gas", "is": "a molecule of HCl", "lengths_Å": {"H137–Cl154": 1.28}, "stiff_vibrations_per_cm": [2970], "bonded_neighbours_Å": {"H137": "Cl154 1.28", "Cl154": "H137 1.28"}, "bader_charges_e": {"H137": 0.29, "Cl154": -0.29}, "homo_lumo_gap_eV": {"r²SCAN+rVV10": 7.77, "HSE06-D3(BJ)": 8.29}}]}, "structures": {"about": "Positions in Å of the reacting groups and the atoms that hold them, with the vacuum along +z. The slab is periodic in its plane, so two bonded atoms may be printed a cell apart. The minima and saddles are r²SCAN+rVV10's.", "the path's start": "Al74 4.48 5.72 9.60; O81 2.96 6.34 10.45; O88 4.72 4.09 10.46; O95 5.80 6.69 10.49; Al102 6.30 3.59 11.31; Al112 7.21 6.29 11.68; O116 6.05 5.18 12.70; O124 4.21 7.35 12.59; O128 3.20 4.69 12.60; H137 6.55 4.77 13.42; Al153 4.38 5.77 13.24; Cl154 4.50 5.58 15.38", "the saddle": "Al74 4.49 5.71 9.54; O81 3.01 6.31 10.51; O88 4.72 4.14 10.52; O95 5.75 6.67 10.54; Al102 6.32 3.59 11.39; Al112 7.25 6.28 11.72; O116 6.08 5.16 12.62; O124 4.20 7.40 12.62; O128 3.14 4.64 12.60; H137 6.12 4.88 13.66; Al153 4.43 5.73 12.45; Cl154 5.45 4.46 15.20", "the surface after the step": "Al74 4.49 5.70 9.50; O81 3.03 6.29 10.51; O88 4.70 4.15 10.52; O95 5.72 6.67 10.52; Al102 6.32 3.64 11.46; Al112 7.21 6.22 11.78; O116 6.05 5.12 12.59; O124 4.21 7.37 12.59; O128 3.17 4.66 12.60; Al153 4.48 5.72 12.17"}, "run_times": ["search for the lowest product with the learned potential PET-MAD and D3(BJ), 3 runs (154 to 158 atoms): 340 to 812 s each on 16 vCPUs (AMD EPYC, Intel Xeon).", "first guesses at the step's saddles with the learned potential PET-MAD and D3(BJ), 3 runs (154 to 158 atoms): 553 to 624 s each on 16 vCPUs (AMD EPYC, Intel Xeon).", "relaxations with a learned potential, and not DFT, 3 runs (152 to 156 atoms): 13 to 36 s each on one shared H100.", "checks of the proposed structures with the learned potential PET-MAD and D3(BJ), 4 runs (154 to 158 atoms): 36 to 176 s each on 8 vCPUs (AMD EPYC, Intel Xeon).", "r²SCAN+rVV10 relaxation in our DFT code, with the learned potential PET-MAD choosing the steps, 16 runs (152 to 156 atoms): 35 to 91 s each on 16 vCPUs (AMD EPYC, Intel Xeon, Intel Xeon Platinum 8488C).", "r²SCAN+rVV10 single point in our DFT code, with a search for lower electronic states, 21 runs (152 to 156 atoms): 39 to 111 s each on 16 vCPUs (AMD EPYC, Intel Xeon).", "r²SCAN+rVV10 relaxation of a molecule in our DFT code, with the learned potential PET-MAD choosing the steps, 2 runs (2 to 4 atoms): 16 to 30 s each on 8 vCPUs (AMD EPYC, Intel Xeon).", "r²SCAN+rVV10 single point of a molecule in our DFT code, with a search for lower electronic states, 2 runs (2 to 4 atoms): 17 to 28 s each on 8 vCPUs (AMD EPYC, Intel Xeon).", "search for the step's paths with the learned potential PET-MAD and D3(BJ) (154 atoms): 4,139 s on 16 vCPUs (Intel Xeon).", "searches for saddles and their ends with a learned potential, and not DFT, 3 runs (154 atoms): 30 to 147 s each on one shared H100.", "turning groups about their bonds, with no energies: 2 s on 4 vCPUs (AMD EPYC).", "r²SCAN+rVV10 search for saddles and their ends in our DFT code, with the learned potential PET-MAD choosing the steps (154 atoms): 1,271 s on 16 vCPUs (AMD EPYC).", "rev-vdW-DF2 single point of a molecule in our DFT code, with a search for lower electronic states (2 atoms): 26 s on 8 vCPUs (Intel Xeon).", "RPBE single point of a molecule in our DFT code, with a search for lower electronic states (2 atoms): 13 s on 8 vCPUs (Intel Xeon).", "HSE06-D3(BJ) single point of a molecule in our DFT code, with a search for lower electronic states (2 atoms): 23 s on 8 vCPUs (Intel Xeon).", "ωB97M-V single point of a molecule in our DFT code, with a search for lower electronic states (2 atoms): 74 s on 8 vCPUs (Intel Xeon).", "rev-vdW-DF2 single point in our DFT code, with a search for lower electronic states (154 atoms): 100 s on 16 vCPUs (Intel Xeon).", "RPBE single point in our DFT code, with a search for lower electronic states (154 atoms): 41 s on 16 vCPUs (Intel Xeon).", "HSE06-D3(BJ) single point in our DFT code, with a search for lower electronic states (154 atoms): 410 s on 16 vCPUs (Intel Xeon).", "ωB97M-V single point in our DFT code, with a search for lower electronic states (154 atoms): 776 s on 16 vCPUs (Intel Xeon).", "rev-vdW-DF2 single points on 2 structures in our DFT code, with a search for lower electronic states (154 atoms): 235 s on 16 vCPUs (Intel Xeon).", "RPBE single points on 2 structures in our DFT code, with a search for lower electronic states (154 atoms): 243 s on 16 vCPUs (Intel Xeon).", "HSE06-D3(BJ) single points on 2 structures in our DFT code, with a search for lower electronic states (154 atoms): 592 s on 16 vCPUs (Intel Xeon).", "ωB97M-V single points on 2 structures in our DFT code, with a search for lower electronic states (154 atoms): 846 s on 16 vCPUs (AMD EPYC).", "r²SCAN+rVV10 force constants by finite differences in our DFT code, 3 runs (152 to 154 atoms): 702 to 928 s each on 16 vCPUs (Intel Xeon).", "r²SCAN+rVV10 force constants by finite differences in our DFT code (2 atoms): 59 s on 8 vCPUs (Intel Xeon)."]}